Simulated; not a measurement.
{"material": "amorphous SiO₂/largely crystalline HfO₂ with an oxide layer of 75% C and 25% Lu", "family": "dipole layers between amorphous silica and largely crystalline hafnia", "design": {"dopant": "Lu", "codopant": "C", "share": 75}, "added_cations_1e14_per_cm2": {"C": 5.44, "Lu": 1.81}, "method": "Learned potentials made this structure. NEP89 quenched the two films, and PET-MAD relaxed them, and then, with every mass set to 25 u, melted the middle of the stack at 5000 K, held it at 3200 K for 4.5 ps, cooled it to 1400 K in 9 ps and then to 100 K, and relaxed it. r²SCAN at 500 eV (PAW, Γ point, dipole correction) then relaxed it for up to 12 steps, towards 0.12 eV/Å. Atoms tagged 0 stayed where the potentials put them, and those tagged 2 moved as one body. The undoped stacks' and crystalline oxides' values were calculated beforehand in the DFT code, with the same PAW files. A threshold shift is the vacuum step of a blank, which is the same stack with a layer of HfO₂, less this stack's. In trials with C alone, no chain of bonds joined the silica to the hafnia in 12 of 16 cells. The shift of such a cell is that of two separate faces with the oxide between them, and not of a bonded gate stack. About half of the carbon was free CO₂.", "check_against_measurements": "This method missed its check: for six elements, differences between mean shifts were 0.32 V off, where 0.25 was allowed and predicting no change gives 0.44. That supports a large change's direction, and not its size. The other quantities are unchecked. No measured shift was compared for C. No measured shift was compared for Lu.", "limits": "There is no silicon channel, gate metal or fixed charge, and the layer was put at the interface by hand. The potentials have no explicit long-range electrostatics. PET-MAD's energies favour large dipoles more than r²SCAN's do, so it probably exaggerates differences between layers. The slab's free faces can set its gap. The melt's height is fixed by an assumed volume for each oxide, which the added thickness mostly repeats.", "note": "This is one small glass. Its step scatters from glass to glass by 0.6 to 1.2 V, depending on the layer, so only the mean of many is a prediction. A state's shares are as the DFT code divides it among the atoms, and another division would give other shares.", "zero_of_the_shifts": "The blank only adds HfO₂ to HfO₂, which should shift nothing, yet its vacuum step lies 0.26 ± 0.05 V from that of the stack with no layer, for an unknown cause. So the zero of these shifts is unsure by about that much, and those from the blank were mostly more negative than the measured ones.", "threshold_shift_of_all_cells_V": {"mean": -0.466, "standard_error": 0.112, "cells": 119, "mean_from_the_stack_with_no_layer": -0.196}, "r2SCAN": {"vacuum_step_hafnia_less_silica_eV": 0.73, "slab_gap_eV": 2.899, "highest_filled_state_shares": {"O": 0.96, "Si": 0.0, "Hf": 0.02, "Lu": 0.01, "C": 0.01}, "lowest_empty_state_shares": {"O": 0.68, "Si": 0.29, "Hf": 0.0, "Lu": 0.01, "C": 0.01}, "threshold_shift_V": -1.728, "largest_force_left_eV_per_angstrom": 0.758, "dopants": {"C": {"effective_coordination_number": 2.32, "oxygen_bond_angstrom": 1.202, "share_of_its_oxygens_on_Si": 0.0, "share_of_its_oxygens_on_Hf": 0.36}, "Lu": {"effective_coordination_number": 4.59, "oxygen_bond_angstrom": 2.177, "share_of_its_oxygens_on_Si": 0.36, "share_of_its_oxygens_on_Hf": 0.27}}, "Si_O_Si_bridges": 47, "oxygens_on_one_Si": 2, "O_O_bonds": 0}, "structure_from_the_learned_potentials": {"cell_angstrom": [10.5, 10.5, 30.0], "elements": "O O Si Si Si Si O Si O O O Si O O O O O O O O Si Si Si Si O O O O O O O Si O O O O O O Si O Si O O O Si Si Si Si O O Si Si Si O O O Si O O O O O O Si Si Si O O O O O O Hf O O O Hf O Hf O O Hf Hf O Hf O O O O Hf O Hf Hf O O O O O O O O O O O O O O O O Hf O O Hf Hf O Hf O O O O Hf Hf Hf O Hf Hf Hf Hf O O O O O O Hf O O O O Hf Hf O O Hf O O O O Lu O O C Lu C C O O O O O C O O C O O C", "tags": "01000011111001110101001001000010001001101101101111101111101100010011000011211122222122212221112211222121211111121222211212121221121122211211212111111111111111111111111", "positions_angstrom": [[1.488, 1.186, 6.925], [3.65, 1.411, 9.934], [5.208, 3.607, 6.269], [2.001, 6.512, 8.49], [0.108, 1.765, 7.619], [2.524, 10.424, 6.699], [0.267, 3.691, 11.111], [8.035, 1.025, 11.808], [3.411, 3.289, 11.639], [4.06, 0.898, 12.585], [6.922, 2.204, 12.016], [10.142, 4.735, 7.919], [2.964, 9.984, 8.218], [9.463, 8.622, 10.391], [4.836, 9.68, 10.176], [7.887, 0.197, 13.218], [0.076, 7.246, 5.126], [8.97, 8.208, 12.845], [6.92, 10.474, 6.138], [6.159, 9.044, 12.607], [5.449, 0.636, 6.472], [6.545, 5.991, 6.411], [4.092, 4.719, 11.494], [3.738, 6.014, 6.134], [5.057, 3.62, 7.885], [6.609, 3.796, 9.918], [7.717, 6.801, 5.655], [5.443, 2.107, 5.792], [2.614, 6.814, 5.301], [1.752, 9.341, 5.767], [2.274, 7.176, 9.903], [5.653, 4.68, 8.949], [9.348, 0.839, 7.11], [1.266, 7.563, 7.494], [6.786, 8.057, 10.383], [9.539, 5.99, 7.099], [3.376, 6.123, 7.719], [4.072, 7.89, 11.695], [9.558, 4.735, 10.828], [9.103, 8.836, 6.24], [5.437, 8.605, 11.177], [0.228, 1.742, 9.246], [10.342, 3.314, 7.139], [9.528, 1.506, 11.605], [6.826, 3.768, 11.511], [9.23, 7.217, 6.055], [3.221, 1.695, 11.475], [7.695, 9.044, 13.409], [4.504, 5.219, 9.99], [9.196, 4.576, 9.25], [0.325, 2.091, 10.83], [4.172, 0.146, 9.097], [2.583, 7.223, 11.48], [8.272, 4.42, 11.778], [9.988, 6.218, 11.262], [1.181, 7.938, 12.052], [10.065, 7.769, 11.661], [7.96, 9.428, 8.335], [1.613, 1.428, 11.527], [7.615, 0.032, 10.622], [6.523, 4.466, 5.843], [3.907, 4.44, 5.706], [3.986, 0.092, 5.952], [7.976, 9.117, 9.896], [1.427, 7.761, 5.877], [8.323, 10.082, 6.908], [5.576, 4.538, 12.246], [2.944, 5.733, 12.054], [5.176, 6.732, 5.944], [1.083, 5.178, 8.53], [6.45, 5.825, 8.061], [5.37, 0.556, 8.091], [7.565, 1.663, 20.714], [3.728, 8.509, 19.734], [7.538, 4.264, 23.052], [9.125, 8.091, 20.601], [5.67, 9.568, 19.667], [9.283, 5.596, 21.197], [7.538, 8.045, 24.431], [0.543, 6.798, 22.85], [4.038, 4.27, 23.062], [5.788, 5.38, 23.336], [4.036, 8.048, 24.437], [7.537, 0.071, 19.401], [5.788, 0.136, 23.344], [0.538, 4.269, 23.061], [9.288, 1.499, 24.824], [3.962, 3.19, 19.096], [2.287, 1.504, 24.831], [4.038, 2.8, 24.455], [5.788, 1.501, 24.822], [0.36, 6.898, 20.709], [7.426, 6.974, 20.684], [2.294, 3.042, 21.035], [2.288, 9.196, 24.868], [2.288, 3.948, 24.875], [4.204, 4.326, 15.032], [0.552, 0.501, 19.074], [9.284, 3.944, 24.873], [0.541, 9.523, 23.052], [4.03, 1.551, 22.868], [5.787, 8.158, 21.184], [2.286, 6.754, 24.815], [5.625, 2.507, 14.855], [7.536, 1.546, 22.866], [9.306, 2.89, 20.958], [7.552, 2.97, 19.194], [5.764, 5.565, 21.155], [4.058, 5.634, 19.184], [5.841, 4.252, 19.34], [5.794, 2.906, 20.911], [4.026, 6.799, 22.851], [9.478, 9.658, 19.341], [0.54, 8.046, 24.436], [5.79, 9.192, 24.863], [2.288, 0.142, 23.349], [7.538, 9.519, 23.045], [0.952, 8.53, 19.702], [7.549, 5.5, 19.366], [4.036, 9.523, 23.052], [2.356, 9.935, 19.265], [0.538, 2.799, 24.456], [4.059, 1.874, 20.738], [9.289, 6.749, 24.803], [0.533, 1.81, 20.707], [9.288, 5.38, 23.335], [2.288, 5.386, 23.34], [4.168, 6.864, 20.748], [5.765, 0.414, 21.255], [5.791, 3.946, 24.874], [0.6, 3.184, 19.144], [2.273, 0.417, 21.122], [5.786, 6.752, 24.802], [0.54, 1.551, 22.869], [7.538, 2.797, 24.452], [2.279, 5.866, 21.13], [9.391, 0.401, 21.186], [9.287, 9.189, 24.861], [0.269, 5.232, 15.091], [9.249, 4.255, 19.42], [9.289, 0.136, 23.345], [4.38, 10.246, 15.536], [7.536, 6.792, 22.848], [2.282, 4.381, 19.515], [5.336, 9.543, 17.411], [9.106, 8.982, 17.579], [7.178, 8.923, 14.884], [3.09, 9.76, 17.251], [5.488, 0.341, 13.932], [4.147, 0.51, 19.283], [8.37, 1.177, 16.031], [9.472, 0.908, 15.783], [7.37, 8.122, 16.927], [4.263, 9.852, 16.77], [4.122, 7.128, 15.452], [4.934, 6.989, 16.265], [0.495, 5.642, 19.207], [6.478, 4.439, 17.247], [8.754, 4.391, 17.323], [1.762, 4.668, 16.773], [4.923, 3.437, 14.963], [3.322, 7.276, 14.63], [6.795, 7.986, 18.959], [7.644, 4.966, 17.002], [7.696, 6.102, 16.408], [0.066, 0.652, 15.501], [0.995, 4.951, 15.944]]}, "structure_after_r2SCAN": {"cell_angstrom": [10.5, 10.5, 30.0], "elements": "O O Si Si Si Si O Si O O O Si O O O O O O O O Si Si Si Si O O O O O O O Si O O O O O O Si O Si O O O Si Si Si Si O O Si Si Si O O O Si O O O O O O Si Si Si O O O O O O Hf O O O Hf O Hf O O Hf Hf O Hf O O O O Hf O Hf Hf O O O O O O O O O O O O O O O O Hf O O Hf Hf O Hf O O O O Hf Hf Hf O Hf Hf Hf Hf O O O O O O Hf O O O O Hf Hf O O Hf O O O O Lu O O C Lu C C O O O O O C O O C O O C", "tags": "01000011111001110101001001000010001001101101101111101111101100010011000011211122222122212221112211222121211111121222211212121221121122211211212111111111111111111111111", "positions_angstrom": [[1.488, 1.186, 6.925], [3.694, 1.403, 9.958], [5.208, 3.607, 6.269], [2.001, 6.512, 8.49], [0.108, 1.765, 7.619], [2.524, 10.424, 6.699], [0.292, 3.68, 11.092], [8.061, 1.02, 11.807], [3.49, 3.246, 11.703], [4.115, 0.801, 12.584], [6.98, 2.223, 11.986], [10.142, 4.735, 7.919], [2.964, 9.984, 8.218], [9.463, 8.602, 10.377], [4.81, 9.61, 10.114], [7.964, 0.178, 13.202], [0.076, 7.246, 5.126], [8.949, 8.179, 12.83], [6.92, 10.474, 6.138], [6.172, 9.08, 12.545], [5.449, 0.636, 6.472], [6.545, 5.991, 6.411], [4.116, 4.697, 11.502], [3.738, 6.014, 6.134], [5.057, 3.62, 7.885], [6.63, 3.818, 9.908], [7.717, 6.801, 5.655], [5.443, 2.107, 5.792], [2.614, 6.814, 5.301], [1.752, 9.341, 5.767], [2.291, 7.172, 9.897], [5.653, 4.68, 8.949], [9.348, 0.839, 7.11], [1.266, 7.563, 7.494], [6.783, 8.045, 10.356], [9.539, 5.99, 7.099], [3.376, 6.123, 7.719], [4.074, 7.881, 11.712], [9.586, 4.731, 10.827], [9.103, 8.836, 6.24], [5.433, 8.599, 11.162], [0.258, 1.736, 9.236], [10.342, 3.314, 7.139], [9.561, 1.48, 11.57], [6.857, 3.782, 11.508], [9.23, 7.217, 6.055], [3.284, 1.65, 11.52], [7.677, 9.049, 13.375], [4.486, 5.184, 9.977], [9.205, 4.579, 9.248], [0.365, 2.079, 10.83], [4.172, 0.146, 9.097], [2.587, 7.21, 11.484], [8.299, 4.442, 11.77], [10.026, 6.215, 11.238], [1.183, 7.933, 12.036], [10.066, 7.762, 11.66], [7.96, 9.428, 8.335], [1.659, 1.43, 11.524], [7.625, 0.027, 10.618], [6.523, 4.466, 5.843], [3.907, 4.44, 5.706], [3.986, 0.092, 5.952], [7.973, 9.109, 9.899], [1.427, 7.761, 5.877], [8.323, 10.082, 6.908], [5.614, 4.576, 12.221], [2.952, 5.712, 12.029], [5.176, 6.732, 5.944], [1.083, 5.178, 8.53], [6.45, 5.825, 8.061], [5.37, 0.556, 8.091], [7.167, 1.395, 20.506], [3.335, 8.246, 19.533], [7.14, 3.998, 22.843], [8.731, 7.819, 20.399], [5.267, 9.302, 19.484], [8.877, 5.327, 20.972], [7.141, 7.778, 24.222], [0.145, 6.532, 22.64], [3.64, 4.003, 22.852], [5.391, 5.114, 23.126], [3.639, 7.781, 24.227], [7.146, -0.193, 19.184], [5.391, -0.13, 23.134], [0.14, 4.002, 22.852], [8.89, 1.233, 24.614], [3.578, 2.927, 18.905], [1.889, 1.237, 24.622], [3.64, 2.533, 24.246], [5.391, 1.235, 24.612], [-0.039, 6.623, 20.502], [7.036, 6.695, 20.487], [1.894, 2.771, 20.819], [1.891, 8.93, 24.658], [1.89, 3.682, 24.665], [3.751, 4.355, 14.892], [0.169, 0.235, 18.871], [8.887, 3.678, 24.664], [0.143, 9.256, 22.842], [3.633, 1.284, 22.659], [5.397, 7.894, 20.983], [1.889, 6.487, 24.605], [5.125, 2.5, 14.752], [7.139, 1.28, 22.657], [8.9, 2.632, 20.742], [7.151, 2.695, 18.969], [5.377, 5.301, 20.938], [3.675, 5.377, 18.981], [5.439, 3.988, 19.157], [5.406, 2.646, 20.71], [3.628, 6.532, 22.641], [9.104, 9.39, 19.166], [0.142, 7.78, 24.226], [5.392, 8.926, 24.654], [1.89, -0.124, 23.139], [7.14, 9.252, 22.835], [0.554, 8.264, 19.51], [7.151, 5.244, 19.128], [3.639, 9.257, 22.842], [1.962, 9.666, 19.08], [0.14, 2.533, 24.246], [3.666, 1.607, 20.538], [8.892, 6.483, 24.594], [0.136, 1.551, 20.502], [8.89, 5.113, 23.126], [1.89, 5.12, 23.13], [3.775, 6.601, 20.547], [5.368, 0.154, 21.037], [5.394, 3.679, 24.664], [0.194, 2.925, 18.935], [1.885, 0.143, 20.909], [5.389, 6.486, 24.592], [0.142, 1.285, 22.659], [7.14, 2.531, 24.242], [1.878, 5.602, 20.904], [8.996, 0.136, 20.965], [8.889, 8.923, 24.652], [0.148, 4.792, 15.278], [8.843, 3.992, 19.216], [8.892, -0.13, 23.135], [4.024, 9.912, 15.312], [7.139, 6.526, 22.638], [1.894, 4.117, 19.325], [4.97, 9.28, 17.207], [8.729, 8.701, 17.39], [7.05, 8.931, 14.812], [2.722, 9.457, 17.029], [5.453, 0.24, 14.119], [3.746, 0.25, 19.064], [6.949, 1.034, 15.931], [8.128, 1.015, 15.968], [6.99, 7.837, 16.777], [3.891, 9.551, 16.568], [3.425, 6.96, 15.299], [4.417, 6.886, 15.886], [0.08, 5.39, 18.978], [6.039, 4.192, 17.009], [8.31, 4.116, 17.075], [1.729, 4.351, 16.913], [4.454, 3.449, 14.858], [2.431, 7.014, 14.705], [6.399, 7.721, 18.764], [7.209, 4.696, 16.752], [7.268, 5.828, 16.131], [-1.227, 0.988, 15.95], [0.905, 4.575, 16.115]]}, "run_times": ["melt and quench of 2 cells with the learned potential PET-MAD, 64 runs (167 atoms): 2,391 to 5,762 s each on 4 vCPUs (AMD EPYC, Intel Xeon).", "r²SCAN relaxation, 122 runs (167 atoms): 195 to 1,183 s each on 16 vCPUs (AMD EPYC, Intel Xeon).", "HSE06 single point, 4 runs (167 atoms): 502 to 599 s each on 16 vCPUs (AMD EPYC).", "r²SCAN relaxation (167 atoms): 534 s on 16 vCPUs (AMD EPYC)."]}